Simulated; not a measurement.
{"formula": "C8H3Cl2CuNO4", "space_group": "P2_1/c", "property": "band gap and magnetic moments under pressure", "method": {"name": "r²SCAN+rVV10, from cells of slightly less and more volume with the shape and atoms relaxed, at 0 K", "program": "dft", "known_error": "In our tests of r²SCAN on nine mostly stiff crystals without moments, the gap's dE/d ln V was on average 1.0 eV from the measured one and its dE/dP 7 meV per GPa, though a soft crystal's error per GPa can be many times that, and those tests say nothing of a magnet's slopes."}, "notes": ["Its molecules, chains or layers are only weakly bound to one another, so the modulus, and any slope per GPa, is rough.", "The remaining notes are on the crystal's structure and ground state.", "Without a U, the gap in r²SCAN+rVV10 of a compound with moments on an open d shell can be several times too narrow.", "r²SCAN+rVV10 can choose the wrong magnetic order, or give one to a crystal that really has none."], "structure": {"cell": {"a": 7.561, "b": 8.051, "c": 16.064, "beta": 95.75}, "sites": [["Cu", "4e", 0.0487, 0.1432, 0.4101], ["C", "4e", 0.0116, 0.0139, 0.1577], ["C", "4e", 0.0667, 0.1842, 0.1653], ["C", "4e", 0.2828, 0.6736, 0.044], ["C", "4e", 0.2998, 0.5757, 0.1251], ["C", "4e", 0.3823, 0.0715, 0.3764], ["C", "4e", 0.3996, 0.1722, 0.4564], ["C", "4e", 0.4341, 0.7252, 0.008], ["C", "4e", 0.467, 0.5279, 0.1619], ["O", "4e", 0.1253, 0.702, 0.0132], ["O", "4e", 0.1549, 0.5441, 0.1546], ["O", "4e", 0.2248, 0.0337, 0.3488], ["O", "4e", 0.255, 0.2002, 0.4873], ["N", "4e", 0.0325, 0.1228, 0.8492], ["H", "4e", 0.0494, 0.7644, 0.3336], ["H", "4e", 0.1378, 0.2172, 0.1118], ["H", "4e", 0.1537, 0.2015, 0.2229], ["Cl", "4e", 0.4166, 0.6541, 0.4196], ["Cl", "4e", 0.4881, 0.0822, 0.754]], "relaxed_in": "r²SCAN+rVV10", "starting_structure": "a measured one from the Crystallography Open Database"}, "values": {"gap_slope_with_pressure_meV_per_GPa": null, "gap_slope_with_log_volume_eV": null, "least_direct_gap_slope_with_log_volume_eV": 1.15, "log_moment_slope_with_log_volume": 0.0, "hydrostatic_bulk_modulus_GPa": 14.6}, "ground_state": {"method": "r²SCAN+rVV10", "program": "dft", "energy_above_hull_meV_per_atom": 354, "band_gap_eV": 1.12, "magnetic_order": "antiferromagnetic"}, "notes_on_the_results": {"notes": ["With 2% less and more volume (steps of 0.02 in ln V), and the shape and atoms relaxed, in the same magnetic order, the pressure changes by +0.32 and −0.27 GPa, which is a bulk modulus of 14.6 GPa. Each 1% of volume changes a by 0.04%, b by 0.33% and c by 0.56%, and the angles too.", "The r²SCAN+rVV10 gap changes by −27 meV when squeezed and by +19 meV when stretched. Those make no single slope, as the bottom of the conduction bands moves to another k-point when squeezed. The squeezed side alone gives a dE/d ln V of 1.34 eV and the stretched side 0.93, and neither counts as a result.", "The least direct gap changes by −25 meV when squeezed and by +21 meV when stretched, so its dE/d ln V is 1.15 eV and its dE/dP is −78.9 meV per GPa.", "The integral of the spin density's size, which is 0.06 μB per atom, changes by −0.01% when squeezed and by 0.00% when stretched, so d ln m/d ln V is 0.00.", "The remaining notes are on the crystal's structure and ground state.", "Its volume ends 7% smaller than in the measured structure from which it began. The calculation leaves out thermal and zero-point expansion."]}, "run_times": {"this_property": ["r²SCAN+rVV10 relaxation in a fixed cell, 9 runs (152 atoms, 24 k-points, spin-polarised): from 12 min (2 steps) to 52 min (7 steps) on 16 vCPUs (Intel Xeon), summing to 3.3 h.", "r²SCAN+rVV10 single point with band energies, 3 runs (152 atoms, 24 k-points, spin-polarised): from 5.1 min (bands at 12 k-points) to 5.8 min (bands at 13 k-points) on 16 vCPUs (Intel Xeon), summing to 16 min.", "Together these used 58 vCPU-hours."]}}